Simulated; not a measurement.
{"formula": "Co2Fe3P6TeO24", "space_group": "P1", "property": "band gap", "method": {"name": "HSE06, without phonons or spin–orbit coupling, but for the values that name the coupling", "program": "dft", "known_error": "In our tests on 44 magnetic insulators of 3d metals, HSE06 missed the measured gap, mostly an edge of absorption, by 0.7 eV on average, and was usually too wide."}, "notes": ["The least direct gap is taken within one spin.", "HSE06 can hold up moments and open a false gap in a compound that is really a metal, as many with one d electron or a mixed valence are.", "That is with the moments along c, and is only an estimate, since a magnet's band edges may be other states in the two methods.", "Coordinates of k are in the reciprocal axes of the conventional cell.", "The remaining notes are on the crystal's structure and ground state.", "r²SCAN+U can choose the wrong magnetic order, or give one to a crystal that really has none.", "With a U, an order of the d orbitals can distort a crystal far more than it really does."], "caution": "The crystal's structure or ground state is in some doubt; see the notes after the results.", "structure": {"cell": {"a": 8.452, "b": 8.47, "c": 8.471, "alpha": 61.25, "beta": 61.28, "gamma": 61.28}, "sites": [["Co", "1a", 0, 0, 0], ["Co", "1a", 0.4941, 0.496, 0.4991], ["Fe", "1a", 0.1462, 0.1459, 0.1457], ["Fe", "1a", 0.3566, 0.3551, 0.3546], ["Fe", "1a", 0.8542, 0.8534, 0.8538], ["P", "1a", 0.0533, 0.7534, 0.4428], ["P", "1a", 0.2463, 0.5487, 0.9585], ["P", "1a", 0.4442, 0.0536, 0.753], ["P", "1a", 0.5493, 0.9578, 0.2466], ["P", "1a", 0.7532, 0.4432, 0.0538], ["P", "1a", 0.9598, 0.2456, 0.5492], ["Te", "1a", 0.6471, 0.645, 0.6463], ["O", "1a", 0.0757, 0.907, 0.2465], ["O", "1a", 0.0933, 0.7452, 0.93], ["O", "1a", 0.1124, 0.3151, 0.5126], ["O", "1a", 0.1905, 0.3888, 0.9906], ["O", "1a", 0.2429, 0.5889, 0.4454], ["O", "1a", 0.2467, 0.077, 0.9053], ["O", "1a", 0.3144, 0.512, 0.112], ["O", "1a", 0.3898, 0.9906, 0.1893], ["O", "1a", 0.4165, 0.5589, 0.7565], ["O", "1a", 0.4476, 0.2419, 0.5871], ["O", "1a", 0.4601, 0.9006, 0.6876], ["O", "1a", 0.5117, 0.1111, 0.3151], ["O", "1a", 0.5585, 0.7556, 0.4165], ["O", "1a", 0.5876, 0.446, 0.2418], ["O", "1a", 0.6056, 0.988, 0.8234], ["O", "1a", 0.6882, 0.4567, 0.9014], ["O", "1a", 0.7468, 0.9296, 0.0941], ["O", "1a", 0.7564, 0.4142, 0.56], ["O", "1a", 0.822, 0.6061, 0.9862], ["O", "1a", 0.9024, 0.6864, 0.4561], ["O", "1a", 0.907, 0.2471, 0.0769], ["O", "1a", 0.9328, 0.0918, 0.7457], ["O", "1a", 0.9843, 0.8225, 0.6056], ["O", "1a", 0.9936, 0.189, 0.3893]], "relaxed_in": "r²SCAN+U (U = 2.3 eV on Co and 2.5 eV on Fe)", "starting_structure": "a calculated one from the Materials Project"}, "values": {"band_gap_eV": 1.31, "gap_type": "between opposite spins", "valence_top_at": "zone-boundary point k = (0.5, 0, 0)", "conduction_bottom_at": "Γ", "least_direct_gap_eV": 2.15, "least_direct_gap_at": "Γ", "band_gap_with_spin_orbit_eV": 1.31, "sizes_of_the_largest_moments_within_atomic_spheres_μB": {"Fe": 4.06, "Co": 2.69, "O": 0.14, "Te": 0.13}}, "ground_state": {"method": "r²SCAN+U", "program": "dft", "energy_above_hull_meV_per_atom": 45, "band_gap_eV": 0.57, "band_gap_with_spin_orbit_eV": 0.57, "magnetic_order": "ferrimagnetic", "kind_of_order_is_decided_in_this_method": false}, "notes_on_the_results": {"notes": ["The valence top is in the majority spin, and the conduction bottom in the other.", "Spin–orbit coupling doesn't change the gap in r²SCAN+U on this structure, and so is taken not to change HSE06's.", "The remaining notes are on the crystal's structure and ground state.", "The crystal's structure is within 0.1 Å of space group R3.", "The crystal's relaxation began in space group R3 with 36 atoms in the primitive cell, and didn't keep that symmetry.", "The magnetic order is undecided, since the lowest states are too close to rank with confidence."]}, "run_times": {"this_property": ["HSE06 single point with band energies (36 atoms, 3×3×3 k-mesh, bands at 7 k-points, spin-polarised): 6.8 min on 32 vCPUs (Intel Xeon)."]}}